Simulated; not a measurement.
{"formula": "NaV(SO4)2", "space_group": "C2/m", "property": "Bader charges", "method": {"name": "r²SCAN+U (U = 1 eV on V), with Bader's analysis of the density", "program": "our DFT code", "known_error": "In our tests on over 100 crystals, our DFT code's and VASP's mean charges of an element differed by 0.01 e in the median, and by about 0.3 e at most, in perchlorates, where our DFT code's match a calculation with all the electrons."}, "notes": ["A Bader charge is not an oxidation state: in a salt it's usually smaller, and in an alloy it also counts how the atoms share the space.", "Our own script averages the atoms' charges, and gives any maximum of the density on a bond between two like atoms of a non-metal or metalloid to those atoms.", "The remaining notes are on the crystal's structure and ground state.", "In our tests on oxides, the gap in r²SCAN with a U missed measured ones by 0.5 eV on average, and was about as often too wide as too narrow.", "r²SCAN+U can choose the wrong magnetic order, or give one to a crystal that really has none."], "caution": "The crystal's structure or ground state is in some doubt; see the notes after the results.", "structure": {"cell": {"a": 8.081, "b": 5.177, "c": 7.074, "beta": 90.33}, "sites": [["Na", "2a", 0, 0, 0], ["V", "2c", 0, 0, 0.5], ["S", "4i", 0.3588, 0, 0.7214], ["O", "4i", 0.2427, 0, 0.5603], ["O", "4i", 0.2816, 0, 0.9041], ["O", "8j", 0.0313, 0.2667, 0.2965]], "relaxed_in": "r²SCAN+U (U = 1 eV on V)", "starting_structure": "a measured one from the Crystallography Open Database"}, "values": {"mean_charges_e": {"Na": 0.92, "V": 2.08, "S": 4.1, "O": -1.4}, "mean_basin_volumes_Å3": {"Na": 9.1, "V": 7.9, "S": 3.5, "O": 15.3}}, "ground_state": {"method": "r²SCAN+U", "program": "our DFT code", "energy_above_hull_meV_per_atom": 0, "magnetic_order": "antiferromagnetic", "kind_of_order_is_decided_in_this_method": false}, "notes_on_the_results": {"notes": ["The remaining notes are on the crystal's structure and ground state.", "The magnetic order is undecided, since the lowest states are too close to rank with confidence.", "The gap depends on the order: in r²SCAN+U and on the same k-points, another state, with a net moment of 2.0 μB per formula unit, has a gap that is 0.36 eV narrower."]}, "run_times": {"this_property": ["Our DFT code, r²SCAN+U single point with Bader charges (24 atoms, 144 k-points, spin-polarised): 38 s on 16 vCPUs (AMD EPYC)."]}}